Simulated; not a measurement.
{"formula": "Sr2BiV3O11", "space_group": "P-1", "property": "point defect", "of": {"defect": "Sr on Bi's site"}, "method": {"name": "DD-RSH-CAM supercell at one k-point, with the atoms held where r²SCAN left them after a search in PBEsol, and corrected for its size", "program": "VASP 6.6.1, with our DFT code for the band gap and the permittivities, and pydefect 0.10.1 for the correction"}, "notes": ["Charges from +1 to −1 were calculated, in a supercell of 68 atoms whose images lie 9.7 Å apart. There, at one mean-value k-point, away from Γ, VASP relaxed nine defect structures with PBEsol, and then, with r²SCAN, the best at each charge that the defect held. A relaxation stops, often at its first step in the second functional, once it is predicted to gain under 4 meV more in the first or 8 meV in the second, and that gain is counted. One that runs out of steps may have up to 50 meV left. The size correction (after Kumagai and Oba) uses a static permittivity of 12.8 to 20.0 by axis.", "This Sr has no valence electron left to give once the defect's charge is −1, so at +1 the further holes are on the host's atoms. Only the nearest neighbours are listed, so longer bonds may be left out."], "caution": "Some of these results are doubtful; see the notes after them.", "structure": {"cell": {"a": 6.984, "b": 7.009, "c": 10.225, "alpha": 98.87, "beta": 95.76, "gamma": 92.54}, "sites": [["Sr", "2i", 0.147, 0.2543, 0.4761], ["Sr", "2i", 0.1583, 0.6079, 0.8646], ["Bi", "2i", 0.3468, 0.076, 0.1406], ["V", "2i", 0.1392, 0.1114, 0.8351], ["V", "2i", 0.3423, 0.7634, 0.5391], ["V", "2i", 0.3683, 0.5769, 0.237], ["O", "2i", 0.0451, 0.0578, 0.2327], ["O", "2i", 0.084, 0.2584, 0.9726], ["O", "2i", 0.1634, 0.4655, 0.2633], ["O", "2i", 0.1861, 0.9139, 0.489], ["O", "2i", 0.2002, 0.2576, 0.7301], ["O", "2i", 0.1998, 0.6041, 0.5986], ["O", "2i", 0.3276, 0.7493, 0.1375], ["O", "2i", 0.3285, 0.9719, 0.8927], ["O", "2i", 0.4686, 0.1264, 0.3506], ["O", "2i", 0.4734, 0.6596, 0.4055], ["O", "2i", 0.4926, 0.4026, 0.1561]], "relaxed_in": "r²SCAN", "starting_structure": "a calculated one from the Materials Project"}, "values": {"host_band_gap_eV": 5.4, "stable_charges": null, "transition_levels": [{"charges": "+1/-1", "above_valence_band_eV": null, "below_conduction_band_eV": null}]}, "ground_state": {"method": "r²SCAN", "program": "our DFT code", "energy_above_hull_meV_per_atom": 0, "magnetic_order": "none"}, "notes_on_the_results": {"notes": ["VASP then ran DD-RSH-CAM on two of the defect's structures and on the perfect cell, with the atoms held. Those are the states that were stable in r²SCAN or might become so, and the hybrid hasn't tested any other charge. The valence-band top is the perfect cell's highest level, moved by r²SCAN's step from its k-point to the true top, and the gap of 5.4 eV is DD-RSH-CAM's by our DFT code. These values leave out spin–orbit coupling, which narrows the ground state's gap by 0.09 eV. DD-RSH-CAM's share of exact exchange falls from 100% at short range to 25% at long range, which is the inverse of the crystal's electronic permittivity, and is half way between at 0.4 Å. Where a band edge is made of d levels whose shell isn't full, DD-RSH-CAM's gap can be far too wide: by 1 to 3 eV in the monoxides from MnO to NiO (Liu et al., 2020, J. Phys.: Condens. Matter 32, 015502). In our tests it is 0.7 eV too wide in TiO₂, whose shell is empty, and in LiCoO₂, whose cobalt has no moment, it is 6.5 eV where HSE06 gives 4.2.", "The study in r²SCAN has these doubts. At a charge of +1, but for the move of the valence-band top to HSE06's, holes are bound hardly more deeply than in the perfect crystal, if at all, and may lie on the host. So that charge isn't counted. Whether a charge more positive than 0 is stable isn't known, since that turns on an energy that this method can't give. The hybrid ran only on its structures, so a level beside a charge of +1 isn't settled here either.", "As the Fermi level rises through the gap, the defect's charge seems to go from +1 to −1. (+1/−1) isn't settled: at a charge of 0, the search for a trapped hole found only one that has at most a quarter of its orbital on any one atom, and whose depth this method can't give. Such a carrier can still be a small polaron that one atom shares with its neighbours. By r²SCAN or r²SCAN+rVV10, with the self-interaction taken out, most that we examined had over two thirds of their orbital on seven atoms. Whatever that state's energy, the charges +1 and −1 cross 1.69 eV above the valence-band top and 3.72 eV below the conduction-band bottom, so the acceptor level is at least that deep. The charge of +1 may not be stable at all, since the state at a charge of 0 may lie lower.", "Counting from the valence-band top, the study from r²SCAN's energies, in HSE06's gap of 4.0 eV, has (+1/−1) unsettled at 0.94 eV. Not all of that study's levels are settled.", "At a charge of −1, it has 7 O at 2.40 to 2.70 Å, where Bi had 7 O at 2.20 to 2.86 Å. At a charge of +1, it has 7 O at 2.40 to 2.77 Å, where Bi had 7 O at 2.20 to 2.86 Å.", "At a charge of +1, DD-RSH-CAM leaves a force of 1.1 eV/Å, net of any in the perfect cell, on an atom, so that state might gain up to some tenths of an eV by relaxing.", "The remaining notes are on the crystal's structure and ground state.", "Without spin–orbit coupling, a wide gap in r²SCAN of an oxide of Bi is typically within about 10% of the measured edge of absorption."], "on_the_method": {"known_error": "This sort of defect wasn't checked systematically, but donors' levels deeper than 0.1 eV were 0.4 eV from measured ones on average, and anion vacancies' 0.2 eV."}}, "run_times": {"this_property": ["Our DFT code, r²SCAN DFPT permittivity and Born charges with their ground state (34 atoms, 24 k-points, further k-points of its own for the field's response): 40 s on 16 vCPUs (AMD EPYC).", "Our DFT code, RPA@r²SCAN dielectric matrix at one q-point with its ground state (34 atoms, 2 k-points, 2,049 empty bands, 150 eV screening cutoff): 2.0 min on 16 vCPUs (AMD EPYC).", "Our DFT code, DD-RSH-CAM single point (34 atoms, 12 k-points): 3.3 min on 16 vCPUs (AMD EPYC).", "Our DFT code, DD-RSH-CAM's screened stand-in single point with band energies (34 atoms, 12 k-points, bands at 2 k-points): 4.1 min on 16 vCPUs (AMD EPYC).", "Our DFT code, r²SCAN single point (34 atoms, 24 k-points): 10 s on 16 vCPUs (AMD EPYC).", "Our DFT code, HSE06 single point with band energies (34 atoms, 12 k-points, bands at 2 k-points): 3.6 min on 16 vCPUs (AMD EPYC).", "Our DFT code, r²SCAN single point with band energies (34 atoms, 40 k-points, bands at 4 k-points): 15 s on 16 vCPUs (AMD EPYC).", "Our DFT code, r²SCAN DFPT Γ-point phonons, permittivity and Born charges with their ground state (34 atoms, 24 k-points, further k-points of its own for the field's response): 2.3 min on 16 vCPUs (Intel Xeon).", "pydefect, finite-size charge corrections, 17 runs: 2 to 5 s each on 4 vCPUs, summing to 52 s.", "Its runs, timed or not, include those on the perfect crystal, and the semilocal search for the defect's structures."]}}